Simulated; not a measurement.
{"formula": "GaCrTi3Se8", "space_group": "R3m", "property": "band gap and magnetic moments under pressure", "method": {"name": "r²SCAN, from cells of slightly less and more volume with the shape and atoms relaxed, at 0 K", "program": "dft", "known_error": "In our tests of r²SCAN on nine mostly stiff crystals without moments, the gap's dE/d ln V was on average 1.0 eV from the measured one and its dE/dP 7 meV per GPa, though a soft crystal's error per GPa can be many times that, and those tests say nothing of a magnet's slopes."}, "notes": ["The remaining notes are on the crystal's structure and ground state.", "r²SCAN can choose the wrong magnetic order, or give one to a crystal that really has none."], "caution": "Some of these results are doubtful; see the notes after them.", "structure": {"cell": {"a": 7.391, "c": 18.19}, "sites": [["Ga", "3a", 0, 0, 0], ["Cr", "3a", 0, 0, 0.3777], ["Ti", "9b", 0.1879, 0.8121, 0.1995], ["Se", "3a", 0, 0, 0.1321], ["Se", "3a", 0, 0, 0.6242], ["Se", "9b", 0.1671, 0.8329, 0.453], ["Se", "9b", 0.1787, 0.8213, 0.9528]], "relaxed_in": "r²SCAN", "starting_structure": "a guess, made by putting other elements into another crystal's structure, and relaxing or resizing it with learned potentials"}, "values": {"gap_slope_with_pressure_meV_per_GPa": -17.3, "gap_slope_with_log_volume_eV": 0.97, "least_direct_gap_slope_with_log_volume_eV": 0.74, "log_moment_slope_with_log_volume": 0.5, "hydrostatic_bulk_modulus_GPa": 56.3}, "ground_state": {"method": "r²SCAN", "program": "dft", "energy_above_hull_meV_per_atom": 1, "band_gap_eV": 0.15, "magnetic_order": "antiferromagnetic"}, "notes_on_the_results": {"notes": ["With 1% less and more volume (steps of 0.01 in ln V), and the shape and atoms relaxed, in the same magnetic order, the pressure changes by +0.58 and −0.55 GPa, which is a bulk modulus of 56.3 GPa. Each 1% of volume changes a by 0.33% and c by 0.33%.", "The r²SCAN gap changes by −10 meV when squeezed and by +10 meV when stretched, so dE/d ln V is 0.97 eV and dE/dP is −17.3 meV per GPa.", "The least direct gap changes by −7 meV when squeezed and by +8 meV when stretched, so its dE/d ln V is 0.74 eV and its dE/dP is −13.2 meV per GPa.", "The integral of the spin density's size, which is 0.44 μB per atom, changes by −0.50% when squeezed and by +0.49% when stretched, so d ln m/d ln V is 0.50.", "A slope of under 1 eV in the volume is within the method's error, so even its sign is unsure.", "The remaining notes are on the crystal's structure and ground state.", "In its magnetic order, a distortion shifts atoms by up to 0.06 Å, which is averaged out in the structure that is given.", "Calculated moments can open a gap as narrow as this crystal's in one that is really a metal, as r²SCAN's do in TaSe₂, though a real gap may also be wider."]}, "run_times": {"this_property": ["r²SCAN relaxation in a fixed cell, 7 runs (26 atoms, 72 k-points, spin-polarised): from 1.9 min (1 step) to 5.2 min (6 steps) on 16 vCPUs, summing to 25 min.", "r²SCAN single point with band energies, 3 runs (26 atoms, 72 k-points, bands at 97 k-points, spin-polarised): 2.4 to 3.2 min each on 16 vCPUs (Intel Xeon), summing to 8.7 min.", "Together these used 9.0 vCPU-hours."]}}